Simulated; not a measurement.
{"formula": "Ni2NbAl", "space_group": "Fm-3m", "property": "shifts of the vibrations at Γ with pressure", "method": {"name": "harmonic modes at Γ, from force constants by perturbation theory in r²SCAN, in cells with 2% less and more volume, with the shape and atoms relaxed", "program": "The DFT code, with our own scripts for the modes and their slopes", "known_error": "In our only test on a metal, Sb, the slope was nearly twice the measured one, while in 14 insulators without moments, half of 62 measured slopes, all under 10 cm⁻¹ per GPa, were met within 0.4."}, "notes": ["A Grüneisen parameter is −d ln ν/d ln V, and a slope is that times the frequency over the bulk modulus, both at zero pressure and 0 K.", "In our tests, two codes' Grüneisen parameters differed by up to 0.15 for lines above 170 cm⁻¹, and mostly by up to 0.4 for those from 90 to 150, and none under 90 was compared. For a line near 90 cm⁻¹ that pressure softens fast, they were −5.9 and −4.4.", "In our tests on 20 non-magnetic metals in r²SCAN, 1.5 times the k-points along each axis changed the highest line's Grüneisen parameter by 3% or less in 18, and by 10 and 14% in the other two.", "The k-points can move a metal's low modes far: in our tests a denser mesh raised one by half in one metal, and made a large imaginary one real in another.", "The remaining notes are on the crystal's structure and ground state.", "A real form can lie above another if it is made at high pressure or temperature. DFT can also misrank two forms, as r²SCAN puts rutile above anatase, and hcp Co above bcc."], "caution": "Some of these results are doubtful; see the notes after them.", "structure": {"cell": {"a": 5.948}, "sites": [["Ni", "8c", 0.25, 0.25, 0.25], ["Nb", "4a", 0, 0, 0], ["Al", "4b", 0.5, 0.5, 0.5]], "relaxed_in": "r²SCAN", "starting_structure": "a calculated one from the Materials Project"}, "values": {"highest_mode_slope_cm-1_per_GPa": 2.8, "highest_mode_gruneisen_parameter": 1.81, "least_gruneisen_parameter_of_modes_from_50_cm-1": 1.81, "modes": [{"frequency_cm-1": 117, "symmetry": "T2g", "allowed_in": "Raman", "gruneisen_parameter": 3.7, "slope_cm-1_per_GPa": 2.2, "kinetic_energy_and_motion": "Ni 100%"}, {"frequency_cm-1": 197, "symmetry": "T1u", "allowed_in": "infrared", "gruneisen_parameter": 2.4, "slope_cm-1_per_GPa": 2.4, "kinetic_energy_and_motion": "Nb 52%, Ni 47%"}, {"frequency_cm-1": 307, "symmetry": "T1u", "allowed_in": "infrared", "gruneisen_parameter": 1.81, "slope_cm-1_per_GPa": 2.8, "kinetic_energy_and_motion": "Al 88%"}], "bulk_modulus_GPa": 198}, "ground_state": {"method": "r²SCAN", "program": "dft", "energy_above_hull_meV_per_atom": 19, "magnetic_order": "none"}, "notes_on_the_results": {"notes": ["If it's really a metal, free electrons largely hide the infrared lines.", "A separate calculation of its harmonic spectrum, by frozen waves, found no imaginary mode at its own wavevectors.", "The remaining notes are on the crystal's structure and ground state.", "The crystal lies 19 meV per atom above another structure of this formula, one from Alexandria in space group P6_3/mmc."]}, "run_times": {"this_property": ["r²SCAN relaxation in a fixed cell, 3 runs (4 atoms, 16×16×16 k-mesh, 1 step): 13 to 14 s each on 4 vCPUs (Intel Xeon), summing to 41 s.", "r²SCAN DFPT Γ-point phonons with their ground state, 3 runs (4 atoms, 16×16×16 k-mesh): 90 s to 3.1 min each on 16 vCPUs, summing to 7.4 min.", "Together these used 2.0 vCPU-hours."]}}